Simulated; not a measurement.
{"formula": "PbSn(AsO4)2", "space_group": "C2/m", "property": "Bader charges", "method": {"name": "r²SCAN, with Bader's analysis of the density", "program": "our DFT code", "known_error": "In our tests on over 100 crystals, our DFT code's and VASP's mean charges of an element differed by 0.01 e in the median, and by about 0.3 e at most, in perchlorates, where our DFT code's match a calculation with all the electrons."}, "notes": ["Sites are numbered by element in the order of the structure's list, and are given only where an element's atoms differ by 0.05 e or more.", "A Bader charge is not an oxidation state: in a salt it's usually smaller, and in an alloy it also counts how the atoms share the space.", "Our own script averages the atoms' charges, and gives any maximum of the density on a bond between two like atoms of a non-metal or metalloid to those atoms.", "The values leave out spin–orbit coupling.", "The remaining notes are on the crystal's structure and ground state.", "The gap in r²SCAN is typically 20 to 30% too narrow, by our tests.", "With spin–orbit coupling a gap in r²SCAN is usually too narrow, so it needn't be nearer the real one than the gap without."], "values": {"mean_charges_e": {"Pb": 1.57, "Sn": 2.68, "As": 2.84, "O": -1.24}, "charges_of_unlike_sites_e": {"O1": -1.23, "O2": -1.21, "O3": -1.26}, "mean_basin_volumes_Å3": {"Pb": 22.4, "Sn": 9.7, "As": 7.9, "O": 15.5}}, "structure": {"cell": {"a": 8.224, "b": 5.535, "c": 7.641, "beta": 93.08}, "sites": [["Pb", "2a", 0, 0, 0], ["Sn", "2c", 0, 0, 0.5], ["As", "4i", 0.3691, 0, 0.7176], ["O", "4i", 0.244, 0, 0.5359], ["O", "4i", 0.2976, 0, 0.9158], ["O", "8j", 0.0109, 0.2487, 0.2985]], "relaxed_in": "r²SCAN", "starting_structure": "a calculated one, made by putting other elements into a structure from the Materials Project or the Crystallography Open Database and relaxing it with the learned potential PET-OMat"}, "ground_state": {"method": "r²SCAN", "program": "our DFT code", "energy_above_hull_meV_per_atom": 9, "magnetic_order": "none"}, "run_times": {"this_property": ["Our DFT code, r²SCAN single point with Bader charges (12 atoms, 240 k-points): 24 s on 4 vCPUs (Intel Xeon)."]}}